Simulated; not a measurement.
{"formula": "Sr2UN3", "space_group": "Fddd", "property": "magnetic ground state among collinear orders", "method": {"name": "r²SCAN", "program": "dft", "known_error": "On compounds of Ce, Yb and the actinides in our tests, it told rightly whether a magnet has a net moment or is an antiferromagnet in 29 of 41, and gave moments to 30 of 43 that have no magnetic order. Its competing phases and elements may have used any of our builds. Put on one zero, their energies agreed within 0.13 meV per atom in nine of ten, but about one magnetic run in fifty ended in another state."}, "notes": ["The moments are spins alone, and a site's is that within a sphere whose radius is about 0.4 of its atom's shortest bond.", "The values with spin–orbit coupling rest on a further run, with no atom moved and the spins started along c. All the others leave it out. A small change in an actinide's spin doesn't show that the coupling matters little.", "A partly filled 5f shell has several states in r²SCAN, and a calculation can end in one that is up to 0.1 eV per atom above the lowest, with another gap and another ranking of the magnetic orders. In our tests against measurement, r²SCAN bound U₂N₃ too strongly, by 0.12 to 0.15 eV per atom, though it had UN's formation energy right.", "The moments on uranium are the spins alone, without the orbital moment, which opposes the spin and is usually as large or larger. The real moments on uranium, and their order, may be quite different, or they may vanish.", "r²SCAN puts the filled 5f levels of uranium too high and the empty ones too low, so the real gap may be much wider than r²SCAN's.", "With spin–orbit coupling a gap in r²SCAN is usually too narrow, so it needn't be nearer the real one than the gap without."], "caution": "Some of these results are doubtful; see the notes after them.", "values": {"magnetic_order": "antiferromagnetic", "kind_of_order_is_decided_in_this_method": true, "net_moment_μB_per_formula_unit": 0.0, "site_moments_μB": {"U": [0.95, -0.95]}, "with_spin_orbit": {"sizes_of_spin_moments_μB": {"U": 0.87}}, "without_it_on_the_same_k_points": {"sizes_of_spin_moments_μB": {"U": 0.95}}, "list_of_orders": [{"order": "the ground state's order (spins opposed in all of the U–U pairs at 3.62 Å and none at 6.25 Å)", "energy_meV_per_magnetic_atom": -14.6}, {"order": "spins opposed in 5/6 of the U–U pairs at 3.62 Å and 1/4 at 6.25 Å", "energy_meV_per_magnetic_atom": -12.4}, {"order": "spins opposed in 2/3 of the U–U pairs at 3.62 Å and half at 6.25 Å", "energy_meV_per_magnetic_atom": -9.1}, {"order": "spins opposed in 2/3 of the U–U pairs at 3.62 Å and all at 6.25 Å", "energy_meV_per_magnetic_atom": -8.0}, {"order": "parallel spins", "energy_meV_per_magnetic_atom": 0}]}, "structure": {"origin_choice": 2, "cell": {"a": 7.291, "b": 10.301, "c": 21.591}, "sites": [["Sr", "16g", 0.125, 0.125, 0.0428], ["Sr", "16g", 0.125, 0.125, 0.374], ["U", "16g", 0.125, 0.125, 0.5413], ["N", "16e", 0.4246, 0.125, 0.125], ["N", "32h", 0.1014, 0.3521, 0.7184]], "relaxed_in": "r²SCAN", "starting_structure": "a guess, made by putting other elements into another crystal's structure, and relaxing or resizing it with learned potentials"}, "ground_state": {"method": "r²SCAN", "program": "dft", "energy_above_hull_meV_per_atom": 0}, "notes_on_the_results": {"notes": ["By their coarse meshes of k-points, the list's energies can be several meV off.", "Spins are opposed in all of the U–U pairs at 3.62 Å. The spins form alternating (001) layers, 1.8 to 3.6 Å apart.", "This is the lowest state found from ten collinear starts. The list's distances and energies, per U, are from rougher runs with fewer k-points, on the structure relaxed from parallel spins. With the full k-points, and relaxed only where that promised a gain, this state lies 14.6 meV per U below parallel spins. Relaxing this order promised next to no gain, so its structure is the one to which the parallel start relaxed. The list leaves out further states, from −7.0 up."]}}